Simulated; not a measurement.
{"formula": "SrAu2Al3", "space_group": "C2/m", "property": "electric field gradients and quadrupole couplings", "method": {"name": "r²SCAN", "program": "dft", "known_error": "These runs use's own PAW data, which differ from the ground state's."}, "notes": ["The gradients are for atoms at rest. Vzz is the tensor's principal value of largest size. A coupling is the size of eQVzz/h, for the isotope's tabulated quadrupole moment Q (Stone, IAEA, INDC(NDS)-0833, 2021). A site's number counts its element's sites in the structure's order.", "Spin–orbit coupling is left out, which can move the gradients at and beside Au. In our tests it moved some heavy elements' by next to nothing, and Bi's in Bi₂Se₃ by over half."], "caution": "Some of these results are doubtful; see the notes after them.", "structure": {"cell": {"a": 17.054, "b": 4.275, "c": 10.475, "beta": 106.53}, "sites": [["Sr", "2a", 0, 0, 0], ["Sr", "4i", 0.1559, 0, 0.7063], ["Au", "4i", 0.1999, 0, 0.1256], ["Au", "4i", 0.3558, 0, 0.5451], ["Au", "4i", 0.4765, 0, 0.223], ["Al", "2d", 0, 0.5, 0.5], ["Al", "4i", 0.0445, 0, 0.3632], ["Al", "4i", 0.2124, 0, 0.3849], ["Al", "4i", 0.3291, 0, 0.0324], ["Al", "4i", 0.369, 0, 0.797]], "relaxed_in": "r²SCAN", "starting_structure": "a calculated one from the Alexandria database"}, "values": {"sites": {"Sr1": {"Vzz_1e21_V_per_m2": -1.58, "asymmetry": 0.54, "isotope": "87Sr", "quadrupole_coupling_size_MHz": 11.6, "highest_NQR_line_MHz": 1.89}, "Sr2": {"Vzz_1e21_V_per_m2": 2.83, "asymmetry": 0.57, "isotope": "87Sr", "quadrupole_coupling_size_MHz": 20.9, "highest_NQR_line_MHz": 3.38}, "Au1": {"Vzz_1e21_V_per_m2": 11.2, "asymmetry": 0.74, "Vzz_axis": "at 51° to its shortest bond (to Al)", "isotope": "197Au", "quadrupole_coupling_size_MHz": 148, "highest_NQR_line_MHz": 80.5}, "Au2": {"Vzz_1e21_V_per_m2": 7.68, "asymmetry": 0.29, "Vzz_axis": "towards a neighbouring Al", "isotope": "197Au", "quadrupole_coupling_size_MHz": 102, "highest_NQR_line_MHz": 51.5}, "Au3": {"Vzz_1e21_V_per_m2": -7.4, "asymmetry": 0.37, "Vzz_axis": "towards a neighbouring Al", "isotope": "197Au", "quadrupole_coupling_size_MHz": 97.9, "highest_NQR_line_MHz": 50.1}, "Al1": {"Vzz_1e21_V_per_m2": -1.25, "asymmetry": 0.09, "isotope": "27Al", "quadrupole_coupling_size_MHz": 4.42, "highest_NQR_line_MHz": 1.32}, "Al2": {"Vzz_1e21_V_per_m2": 2.11, "asymmetry": 0.06, "isotope": "27Al", "quadrupole_coupling_size_MHz": 7.47, "highest_NQR_line_MHz": 2.24}, "Al3": {"Vzz_1e21_V_per_m2": -1.02, "asymmetry": 0.09, "isotope": "27Al", "quadrupole_coupling_size_MHz": 3.6, "highest_NQR_line_MHz": 1.08}, "Al4": {"Vzz_1e21_V_per_m2": -1.03, "asymmetry": 0.51, "isotope": "27Al", "quadrupole_coupling_size_MHz": 3.65, "highest_NQR_line_MHz": 1.05}, "Al5": {"Vzz_1e21_V_per_m2": -1.05, "asymmetry": 0.43, "isotope": "27Al", "quadrupole_coupling_size_MHz": 3.72, "highest_NQR_line_MHz": 1.08}}}, "ground_state": {"method": "r²SCAN", "program": "dft", "energy_above_hull_meV_per_atom": 25, "magnetic_order": "none"}, "notes_on_the_results": {"notes": ["At Au3, a coarser mesh of k-points changes the gradient by 8%.", "By Löwdin's projections in the DFT code, Au1's d orbitals hold 9.56 electrons, and dxy + dx²−y² − (dxz + dyz)/2 − dz² is −0.05, with z along the axis of Vzz; Au2's d orbitals hold 9.53 electrons, and dxy + dx²−y² − (dxz + dyz)/2 − dz² is −0.01, with z along the axis of Vzz; Au3's d orbitals hold 9.58 electrons, and dxy + dx²−y² − (dxz + dyz)/2 − dz² is 0.00, with z along the axis of Vzz. These counts move charge from anions to cations, so they compare only between sites with like neighbours, and to about 0.03 electron. A positive imbalance makes Vzz more positive, but uneven p orbitals, which aren't counted, often outweigh it.", "The gradient at Au1, Au2 and Au3 is less sure than the known error says. Those of linear gold(I) were 11 to 38% too small, and those of square-planar gold(III) up to 1.9 mm/s off, most of all where the measured one is near zero.", "At Sr1, Sr2, Al1, Al2, Al3, Al4 and Al5, a coarser mesh of k-points may change the gradient by up to a quarter, or by 0.04 × 10²¹ V/m² where it is small."]}, "run_times": {"this_property": ["r²SCAN single point with electric field gradients (18 atoms, 540 k-points): 69 s on 16 vCPUs (Intel Xeon).", "r²SCAN single point with electric field gradients on a coarser k-mesh as a check (18 atoms, 288 k-points): 2.1 min on 4 vCPUs (Intel Xeon).", "r²SCAN single point (18 atoms, 288 k-points): 17 s on 16 vCPUs (AMD EPYC).", "Together these used 32 vCPU-minutes."]}}